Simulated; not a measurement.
{"formula": "MgScGaO4", "space_group": "Imma", "property": "point defect", "of": {"defect": "Zr on Sc's site"}, "method": {"name": "r²SCAN supercell at one k-point, searched from several starting structures in PBEsol, relaxed in VASP, given its energies by single points in our DFT code, corrected for its size, and set against HSE06's band edges", "program": "VASP 6.6.1 for the supercells' structures, with our DFT code for their energies, our DFT code for the band edges and the permittivity, and pydefect 0.10.1 for the correction", "known_error": "Twenty donors' levels were 0.15 eV from measured ones on average, but the seven deeper than 0.1 eV were 0.4 off and the worst 1.4; formation energies were 0.5 eV off for Schottky and Frenkel pairs, nearly all in halides, and a like calculation of neutral oxygen vacancies was 0.8 eV off. All those tests but the oxygen vacancies' had VASP's energies for the supercells, and not our DFT code's. The cells weren't relaxed again in our DFT code, which would usually change the energies only slightly. A capture's relaxation and emission peak are more sensitive to that."}, "notes": ["Charges from +1 to −1 were calculated, in a supercell of 84 atoms whose images lie 10.3 Å apart. There, at one mean-value k-point, away from Γ, VASP relaxed ten defect structures with PBEsol, and then, with r²SCAN, the best at each charge that the defect held. A relaxation stops, often at its first step in the second functional, once it is predicted to gain under 4 meV more in the first or 8 meV in the second, and that gain is counted. One that runs out of steps may have up to 50 meV left. The size correction (after Kumagai and Oba) uses a static permittivity of 11.2 to 12.2 by axis.", "The remaining notes are on the crystal's structure and ground state.", "The gap in r²SCAN is typically 20 to 30% too narrow, by our tests."], "caution": "Some of these results are doubtful; see the notes after them.", "structure": {"cell": {"a": 5.943, "b": 6.068, "c": 8.454}, "sites": [["Mg", "4c", 0.25, 0.25, 0.25], ["Sc", "4a", 0, 0, 0], ["Ga", "4e", 0, 0.25, 0.6293], ["O", "8h", 0, 0.007, 0.2468], ["O", "8i", 0.2435, 0.25, 0.0031]], "relaxed_in": "r²SCAN", "starting_structure": "a calculated one from the Alexandria database"}, "values": {"host_band_gap_eV": 4.78, "stable_charges": [1, 0], "further_charges_may_be_stable": true, "transition_levels": [{"charges": "+1/0", "above_valence_band_eV": 4.33, "below_conduction_band_eV": 0.45, "kind": "electron localised at the defect"}], "formation_energy_with_fermi_level_at_valence_band_top_eV": {"+1": -2.88, "0": 1.45}, "formation_energy_with_fermi_level_in_mid_gap_eV": -0.49, "growth_for_these_energies": {"favours_the_defect": "most", "chemical_potentials_from_elements_at_0_K_eV": {"Zr": -4.02, "Sc": -4.24}, "in_equilibrium_with": ["the phases into which the crystal would decompose, in its place", "elemental Ga", "solid MgO from the Materials Project", "solid Sc₂O₃ from the Materials Project", "solid MgGa₂O₄ from OQMD", "solid ZrO₂ from the Materials Project"]}, "unpaired_electrons": {"+1": 0, "0": 1}, "capture_of_a_carrier": {"charge_before": 0, "captures": "hole", "zero_phonon_line_eV": 4.33, "relaxation_energy_eV": 0.81, "mean_phonon_energy_meV": 79, "huang_rhys_factor": 10.2, "classical_barrier_to_nonradiative_capture_eV": 3.85, "emission_peak_if_radiative_eV": 3.52, "emission_width_at_300_K_eV": 0.62}}, "ground_state": {"method": "r²SCAN", "program": "our DFT code", "energy_above_hull_meV_per_atom": 36, "magnetic_order": "none"}, "notes_on_the_results": {"notes": ["Aligned by the mean electrostatic potential, HSE06's valence-band top lies 0.77 eV below r²SCAN's, and its conduction-band bottom 0.38 eV above r²SCAN's, whose gap is 3.63 eV with the supercell's settings. Unless it is said below, a deep level stays put while those edges move, so its depth changes by that edge's shift.", "The formation energies and levels are from single points in our DFT code with r²SCAN, at the same k-point, on the structures that VASP relaxed: the perfect cell's and the defect's at charges of +1, 0 and −1, and also as the trapped electron distorts it. The elements' energies are our DFT code's too, as the chemical potentials are. The structures, the spins, the orbitals that decide which states count and the relaxation that follows a capture are VASP's. So are r²SCAN's own gap and band edges above, and the energy by which the perfect crystal traps a carrier, which therefore compares only roughly with the energies here.", "At the level (+1/0) the electron is localised on a single Zr (one with 6 O neighbours). Its energy is taken from the orbital that it fills, in the distorted cell with that orbital empty, since r²SCAN would spread it out, and moves with the conduction-band bottom from r²SCAN to HSE06. It isn't known whether the defect can turn negative, since no starting structure put a second electron into the first one's distortion.", "At a charge of +1, it has 6 O at 2.09 Å, where Sc had 6 O at 2.09 Å. At a charge of 0 the defect has the localised electron. 51% of its orbital is on one Zr, with 20% in all on two Sc nearby. The Zr's 6 bonds to O, of 2.09 Å, lengthen by between 0.02 and 0.06 Å.", "These energies put the crystal 36 meV per atom above its competing phases of other formulas, so it is taken as level with them, which narrows the chemical potentials' range or fixes them.", "At a charge of 0 the defect can capture a hole from the valence-band top, which frees 4.33 eV. The atoms then move, by 1.1 amu^½ Å in mass-weighted distance, and give 0.81 eV to phonons, so the emission peaks at 3.52 eV. Of that relaxation, 0.36 eV is the correction for the cell's size, mostly for the ions' polarisation beyond it. The motion and its forces are only those within the cell. By the forces that set off that motion, the phonons' mean energy is 79 meV, and so the Huang–Rhys factor is 10. That makes the band 0.59 eV wide at half its height in the cold, and 0.62 eV at 300 K. The two states' parabolas cross 3.8 eV up, which is the classical barrier to capture without light. Any error in HSE06's gap passes into these energies. Stiff modes rule the phonons' mean energy, so the Huang–Rhys factor is a lower bound. This isn't the light of a transition within Zr's own d or f shells, which wasn't calculated. The hole is taken from its band's edge, though by this method it first traps itself in this crystal, by 0.59 eV, which would lower the zero-phonon line by as much. In our tests in GaN, this method's emission peaks were 0.15 to 0.9 eV too low.", "Where Zr has a partly filled d or f shell, its levels are less sure, since r²SCAN misplaces such a shell. At a charge of −1 the extra electrons spread widely from each of the search's usual starting structures that settled in PBEsol, whose conduction band lies too low. So four distorted starting structures were relaxed again at a k-point where that band lies 0.49 eV higher. None gave a settled structure with those electrons localised in the gap. A DX centre isn't ruled out.", "O₂ is taken as no richer than at 1000 K and 1 bar, and all else is at 0 K. With the Fermi level less than 2.88 eV above the valence-band top its energy is below zero, so it would form until it had pushed the Fermi level back.", "Only the nearest neighbours are listed, so longer bonds may be left out. HSE06 often makes so wide a gap too narrow, by a few tenths of an eV or, in the widest, by over 2 eV, so levels may lie further from one edge or both than is given, and one just inside the true gap may be missed. The edges' error also passes into the formation energies of charged states, and of those with a shallow or localised carrier."]}, "run_times": {"this_property": ["Our DFT code, r²SCAN single point (14 atoms, 4×4×4 k-mesh): 8 s on 4 vCPUs (Intel Xeon).", "Our DFT code, HSE06 single point with band energies (14 atoms, 45 k-points, bands at 2 k-points): 18 s on 16 vCPUs (AMD EPYC).", "Our DFT code, r²SCAN single point with band energies (14 atoms, 5×5×5 k-mesh, bands at 4 k-points): 10 s on 4 vCPUs (Intel Xeon).", "Our DFT code, r²SCAN DFPT Γ-point phonons, permittivity and Born charges with their ground state (14 atoms, 4×4×4 k-mesh, further k-points of its own for the field's response): 21 s on 16 vCPUs (AMD EPYC).", "pydefect, finite-size charge corrections, 17 runs: 1 to 3 s each on 4 vCPUs (AMD EPYC), summing to 31 s.", "Our DFT code, r²SCAN single point, 5 runs (84 atoms, 1 k-point): from 20 s to 52 s (spin-polarised) on 4 vCPUs (Intel Xeon), summing to 2.5 min.", "Our DFT code, r²SCAN single point with band energies (14 atoms, 5×5×5 k-mesh, bands at 16 k-points): 11 s on 4 vCPUs (Intel Xeon).", "Its runs, timed or not, include those on the perfect crystal, and any on an element, but not those behind its hull of competing phases."]}}